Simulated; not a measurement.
{"formula": "SrVO2(PO4)", "space_group": "P2_1/c", "property": "phonon spectrum", "method": {"name": "harmonic phonons by finite displacements in r²SCAN", "program": "The DFT code for the forces and phonopy 4.13 for the interpolation, with our own scripts for the force constants and sums", "known_error": "In our tests of r²SCAN on insulators without moments, the highest optical frequency at Γ, without any longitudinal shift, was typically 1.3% from the measured one (91 crystals) and the entropy at 298 K 1.2% (62), with nine in ten within about 6 and 4%, but one soft polar mode was 30% too low."}, "notes": ["The force constants are from frozen waves at 8 distinct wavevectors, on a superlattice that is at least 10 Å across.", "The LO–TO splitting is from Born charges and ε∞ found by perturbation theory with r²SCAN.", "The optical frequencies at Γ are without the shift of the longitudinal modes.", "The sums over the modes are given whether or not the crystal survives to each temperature, and leave out anharmonicity and thermal expansion.", "An instability between the calculated wavevectors could be missed, as could a weak one to a uniform strain.", "The Debye temperature is that of a Debye spectrum with the same mean frequency, and can lie far from the usual one, which rests on the sound waves.", "The dispersion's lines are in the reciprocal axes of the conventional cell, and run from Γ up to the wave that doubles the primitive cell. A point with * is interpolated, which is least sure for the lowest branches, and can make a real mode imaginary. At ζ = 0 the longitudinal modes have their shift for that direction. Only the lowest and the highest modes are listed, and … stands for the rest.", "Wavevectors q are in the reciprocal axes of the conventional cell.", "The remaining notes are on the crystal's structure and ground state.", "In our tests on thirteen oxides of pentavalent V, the gap in r²SCAN was from 13% narrower than the measured one to 30% wider, and more often wider."], "structure": {"cell": {"a": 5.492, "b": 9.799, "c": 8.493, "beta": 91.08}, "sites": [["Sr", "4e", 0.1468, 0.1875, 0.425], ["V", "4e", 0.338, 0.59, 0.4116], ["P", "4e", 0.3362, 0.608, 0.7851], ["O", "4e", 0.0819, 0.6349, 0.3293], ["O", "4e", 0.1185, 0.5781, 0.8851], ["O", "4e", 0.257, 0.6617, 0.6182], ["O", "4e", 0.3106, 0.0735, 0.9672], ["O", "4e", 0.4739, 0.0311, 0.2702], ["O", "4e", 0.4924, 0.2169, 0.6411]], "relaxed_in": "r²SCAN", "starting_structure": "a measured one from the Crystallography Open Database"}, "values": {"has_imaginary_modes": false, "highest_frequency_cm-1": 1168, "optical_frequencies_at_gamma_cm-1": [61, 62, 79, 91, 98, 104, 113, 115, 122, 122, 126, 133, 139, 141, 144, 147, 147, 149, 159, 165, 170, 176, 188, 200, 200, 206, 208, 212, 222, 228, 234, 234, 240, 248, 260, 264, 268, 273, 277, 281, 283, 291, 305, 306, 306, 307, 310, 320, 334, 341, 343, 347, 367, 376, 377, 379, 381, 399, 414, 431, 433, 451, 464, 466, 469, 492, 493, 509, 512, 540, 542, 546, 547, 571, 572, 574, 585, 632, 633, 652, 661, 825, 841, 842, 845, 909, 913, 917, 918, 925, 941, 942, 951, 960, 962, 963, 972, 988, 1011, 1044, 1056, 1115, 1115, 1141, 1143], "highest_longitudinal_frequency_at_gamma_cm-1": 1168, "frequencies_at_zone_boundary_cm-1": {"q = (0, 1/2, 0)": [50, 50, 51, 51, 91, 91, 102, 102, 106, 106, 116, 116, 122, 122, 127, 127, 135, 135, 156, 156, 157, 157, 171, 171, 179, 179, 191, 191, 209, 209, 224, 224, 238, 238, 244, 244, 250, 250, 264, 264, 280, 280, 290, 290, 291, 291, 311, 311, 315, 315, 320, 320, 345, 345, 362, 362, 374, 374, 389, 389, 415, 415, 424, 424, 461, 461, 467, 467, 494, 494, 509, 509, 543, 543, 547, 547, 571, 571, 581, 581, 639, 639, 661, 661, 843, 843, 853, 853, 911, 911, 919, 919, 934, 934, 951, 951, 964, 964, 974, 974, 1033, 1033, 1046, 1046, 1118, 1118, 1142, 1142], "q = (0, 0, 1/2)": [53, 53, 72, 72, 83, 83, 101, 101, 103, 103, 111, 111, 115, 115, 130, 130, 139, 139, 144, 144, 153, 153, 166, 166, 183, 183, 194, 194, 206, 206, 218, 218, 241, 241, 247, 247, 250, 250, 268, 268, 279, 279, 288, 288, 298, 298, 303, 303, 311, 311, 328, 328, 341, 341, 358, 358, 373, 373, 397, 397, 419, 419, 432, 432, 456, 456, 473, 473, 492, 492, 520, 520, 541, 541, 549, 549, 574, 574, 586, 586, 642, 642, 646, 646, 836, 836, 844, 844, 907, 907, 920, 920, 938, 938, 961, 961, 966, 966, 978, 978, 1004, 1004, 1054, 1054, 1128, 1128, 1146, 1146], "q = (1/2, 1/2, 1/2)": [65, 65, 70, 70, 81, 81, 103, 103, 104, 104, 113, 113, 124, 124, 136, 136, 143, 143, 153, 153, 157, 157, 176, 176, 177, 177, 187, 187, 202, 202, 227, 227, 228, 228, 248, 248, 248, 248, 259, 259, 268, 268, 294, 294, 295, 295, 305, 305, 311, 311, 324, 324, 343, 343, 350, 350, 370, 370, 386, 386, 417, 417, 430, 430, 452, 452, 469, 469, 493, 493, 508, 508, 537, 537, 545, 545, 575, 575, 588, 588, 644, 644, 646, 646, 821, 821, 843, 843, 909, 909, 921, 921, 943, 943, 954, 954, 958, 958, 974, 974, 1016, 1016, 1033, 1033, 1121, 1121, 1161, 1161], "q = (0, 1/2, 1/2)": [67, 67, 79, 79, 79, 79, 100, 100, 102, 102, 108, 108, 124, 124, 138, 138, 141, 141, 151, 151, 154, 154, 165, 165, 166, 166, 191, 191, 207, 207, 225, 225, 233, 233, 245, 245, 258, 258, 258, 258, 271, 271, 287, 287, 300, 300, 304, 304, 317, 317, 332, 332, 338, 338, 360, 360, 376, 376, 393, 393, 414, 414, 423, 423, 463, 463, 468, 468, 494, 494, 518, 518, 542, 542, 548, 548, 573, 573, 579, 579, 645, 645, 649, 649, 836, 836, 844, 844, 908, 908, 919, 919, 937, 937, 954, 954, 966, 966, 979, 979, 1031, 1031, 1036, 1036, 1128, 1128, 1144, 1144], "q = (1/2, 0, 1/2)": [68, 68, 79, 79, 82, 82, 94, 94, 103, 103, 113, 113, 122, 122, 128, 128, 143, 143, 151, 151, 161, 161, 170, 170, 172, 172, 196, 196, 209, 209, 215, 215, 236, 236, 244, 244, 251, 251, 264, 264, 281, 281, 285, 285, 296, 296, 301, 301, 308, 308, 325, 325, 344, 344, 347, 347, 367, 367, 389, 389, 412, 412, 440, 440, 449, 449, 468, 468, 497, 497, 506, 506, 538, 538, 544, 544, 574, 574, 592, 592, 642, 642, 644, 644, 820, 820, 845, 845, 908, 908, 923, 923, 937, 937, 948, 948, 965, 965, 974, 974, 1009, 1009, 1039, 1039, 1121, 1121, 1160, 1160], "q = (1/2, 0, 0)": [69, 70, 82, 89, 96, 98, 100, 104, 104, 104, 105, 109, 115, 118, 122, 138, 140, 144, 145, 157, 161, 164, 169, 174, 177, 182, 192, 199, 207, 213, 214, 219, 225, 227, 238, 241, 252, 254, 267, 270, 275, 279, 283, 288, 295, 295, 297, 302, 302, 308, 313, 336, 341, 343, 346, 363, 368, 371, 379, 383, 399, 420, 433, 444, 446, 455, 467, 472, 488, 492, 506, 513, 538, 542, 544, 544, 575, 575, 582, 594, 630, 632, 654, 656, 818, 820, 841, 851, 911, 912, 918, 925, 934, 939, 939, 942, 965, 968, 977, 982, 1006, 1007, 1025, 1046, 1118, 1142, 1151, 1159], "q = (1/2, 1/2, 0)": [72, 72, 86, 86, 93, 93, 99, 99, 103, 103, 113, 113, 121, 121, 130, 130, 137, 137, 159, 159, 165, 165, 171, 171, 180, 180, 192, 192, 198, 198, 225, 225, 232, 232, 235, 235, 251, 251, 264, 264, 282, 282, 286, 286, 291, 291, 306, 306, 311, 311, 322, 322, 341, 341, 347, 347, 369, 369, 387, 387, 416, 416, 429, 429, 453, 453, 468, 468, 493, 493, 508, 508, 540, 540, 544, 544, 577, 577, 586, 586, 634, 634, 656, 656, 820, 820, 847, 847, 911, 911, 921, 921, 941, 941, 951, 951, 961, 961, 978, 978, 1006, 1006, 1033, 1033, 1128, 1128, 1157, 1157]}, "dispersion_cm-1": {"(ζ, 0, 0)": {"ζ = 0": [0, 0, 0, 61, 62, 79, 92, 98, 104, 113, 115, 122, 122, 133, 136, 140, 141, "…", 1056, 1115, 1141, 1143, 1152], "ζ = 1/4*": [41, 46, 65, 72, 74, 93, 94, 103, 103, 108, 110, 112, 121, 123, 130, "…", 1051, 1116, 1142, 1147, 1156], "ζ = 1/2": [69, 70, 82, 89, 96, 98, 100, 104, 104, 104, 105, 109, 115, 118, 122, "…", 1046, 1118, 1142, 1151, 1159]}, "(0, ζ, 0)": {"ζ = 0": [0, 0, 0, 62, 68, 79, 91, 98, 104, 113, 115, 122, 122, 126, 133, 139, 141, "…", 1056, 1115, 1121, 1141, 1143], "ζ = 1/4*": [26, 29, 55, 64, 65, 82, 95, 98, 105, 111, 115, 118, 124, 126, 133, "…", 1052, 1116, 1120, 1141, 1143], "ζ = 1/2": [50, 50, 51, 51, 91, 91, 102, 102, 106, 106, 116, 116, 123, 123, 127, 127, 135, 135, 156, 156, 157, 157, 171, 171, 179, 179, 191, 191, 209, 209, "…", 974, 974, 1033, 1033, 1046, 1046, 1118, 1118, 1142, 1142]}, "(0, 0, ζ)": {"ζ = 0": [0, 0, 0, 61, 62, 79, 93, 98, 104, 113, 115, 122, 122, 132, 133, 140, 141, "…", 1058, 1115, 1141, 1142, 1143], "ζ = 1/4*": [31, 34, 60, 65, 70, 82, 92, 103, 103, 108, 113, 113, 120, 121, 135, "…", 1056, 1120, 1136, 1144, 1145], "ζ = 1/2": [53, 53, 72, 72, 83, 83, 101, 101, 103, 103, 111, 111, 115, 115, 130, 130, 139, 139, 144, 144, 153, 153, 166, 166, 183, 183, 194, 194, 206, 206, "…", 978, 978, 1004, 1004, 1054, 1054, 1128, 1128, 1146, 1146]}}, "density_of_states": {"bin_width_cm-1": 100, "percent_of_modes": [7, 19, 17, 13, 9, 9, 4, 0, 4, 11, 3, 4]}, "mean_frequency_cm-1": 452, "mean_frequency_by_element_cm-1": {"Sr": 126, "V": 370, "P": 628, "O": 491}, "debye_temperature_of_the_mean_frequency_K": 868, "widest_gap_cm-1": 156, "branch_groups": [{"branches": 68, "range_cm-1": [0, 477], "kinetic_energy_percent": {"O": 62, "Sr": 18, "V": 14}}, {"branches": 2, "range_cm-1": [488, 497], "kinetic_energy_percent": {"O": 84, "P": 11}}, {"branches": 2, "range_cm-1": [503, 520], "kinetic_energy_percent": {"O": 78, "V": 13}}, {"branches": 4, "range_cm-1": [537, 551], "kinetic_energy_percent": {"O": 73, "P": 24}}, {"branches": 4, "range_cm-1": [571, 598], "kinetic_energy_percent": {"O": 87, "P": 11}}, {"branches": 4, "range_cm-1": [630, 662], "kinetic_energy_percent": {"O": 74, "P": 22}}, {"branches": 4, "range_cm-1": [818, 864], "kinetic_energy_percent": {"O": 78, "V": 18}}, {"branches": 16, "range_cm-1": [907, 1058], "kinetic_energy_percent": {"O": 73, "P": 20}}, {"branches": 4, "range_cm-1": [1114, 1168], "kinetic_energy_percent": {"O": 60, "P": 39}}], "zero_point_energy_meV_per_atom": 84.1, "vibrational_free_energy_meV_per_atom": {"50 K": 84, "100 K": 82, "200 K": 74, "298 K": 59, "600 K": -20, "1000 K": -177}, "vibrational_entropy_J_per_K_mol_atoms": {"50 K": 1.3, "100 K": 4.6, "200 K": 11.7, "298 K": 17.8, "600 K": 31.6, "1000 K": 43.3}, "isochoric_heat_capacity_J_per_K_mol_atoms": {"50 K": 2.8, "100 K": 7.2, "200 K": 13.4, "298 K": 17.0, "600 K": 21.9, "1000 K": 23.7}, "isochoric_specific_heat_at_298_K_J_per_g_K": 0.577, "mean_on_site_force_constant_N_per_m": {"Sr": 100, "V": 626, "P": 958, "O": 313}, "rms_displacement_along_one_axis_at_298_K_Å": {"Sr": 0.094, "V": 0.076, "P": 0.078, "O": 0.1}, "rms_displacement_along_one_axis_at_0_K_Å": {"Sr": 0.042, "V": 0.039, "P": 0.041, "O": 0.059}, "rms_displacement_by_axis_at_298_K_Å": {"Sr": {"a": 0.101, "b": 0.085, "c": 0.095}, "V": {"a": 0.081, "b": 0.07, "c": 0.075}, "P": {"a": 0.09, "b": 0.071, "c": 0.071}, "O": {"a": 0.108, "b": 0.092, "c": 0.098}}}, "ground_state": {"method": "r²SCAN", "program": "dft", "energy_above_hull_meV_per_atom": 0, "magnetic_order": "none"}, "notes_on_the_results": {"notes": ["The zone's boundary is listed only where a wave doubles the cell. The softest mode there has 39% of its kinetic energy on Sr, 34% on O and 16% on V, and moves the atoms mostly along a."]}, "run_times": {"this_property": ["r²SCAN single point, 247 runs: from 17 s (36 atoms, 48 k-points) to 1.9 min (72 atoms, 24 k-points) on 16 vCPUs, summing to 2.5 h.", "r²SCAN DFPT permittivity and Born charges with their ground state (36 atoms, 45 k-points, further k-points of its own for the field's response): 29 s on 16 vCPUs (AMD EPYC).", "phonopy, phonon spectrum and thermal properties from given force constants (36 atoms): 12 s on 4 vCPUs (AMD EPYC).", "phonopy, phonon density of states from given force constants (36 atoms): 6 s on 4 vCPUs (AMD EPYC).", "phonopy, phonon dispersion from given force constants (36 atoms): 2 s on 4 vCPUs (AMD EPYC).", "Together these used 41 vCPU-hours."]}}